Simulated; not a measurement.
{"formula": "Y3CuGeSe7", "space_group": "P6_3", "property": "point defect", "of": {"defect": "N on Se's site", "site": ["Se", "6c", 0.0938, 0.5724, 0.7456]}, "method": {"name": "r²SCAN supercell at one k-point, searched from several starting structures in PBEsol, corrected for its size, and set against HSE06's band edges", "program": "VASP 6.6.1, with our DFT code for the band edges and the permittivity, and pydefect 0.10.1 for the correction", "known_error": "Twenty-four acceptors' levels were 0.26 eV from measured ones on average, and mostly too deep, and localised holes were up to 0.8 eV too deep; formation energies were 0.5 eV off for Schottky and Frenkel pairs, nearly all in halides, and a like calculation of neutral oxygen vacancies was 0.8 eV off."}, "notes": ["N₂ is taken as no richer than at 1000 K and 1 bar, and all else is at 0 K.", "Only the nearest neighbours are listed, so longer bonds may be left out.", "The remaining notes are on the crystal's structure and ground state.", "r²SCAN puts Cu's and Ag's filled d levels too high, so such a compound's gap is typically 0.6 to 1.1 eV too narrow, and can close."], "caution": "Some of these results are doubtful; see the notes after them.", "structure": {"cell": {"a": 10.267, "c": 6.18}, "sites": [["Y", "6c", 0.1406, 0.3573, 0], ["Cu", "2a", 0, 0, 0.4282], ["Ge", "2b", "1/3", "2/3", 0.5832], ["Se", "2b", "1/3", "2/3", 0.2038], ["Se", "6c", 0.0938, 0.5724, 0.7456], ["Se", "6c", 0.1064, 0.2615, 0.4491]], "relaxed_in": "r²SCAN", "starting_structure": "a calculated one from the Materials Project"}, "values": {"host_band_gap_eV": 2.06, "stable_charges": [0, -1], "further_charges_may_be_stable": true, "transition_levels": [{"charges": "0/-1", "above_valence_band_eV": 0.3, "below_conduction_band_eV": 1.76}], "formation_energy_with_fermi_level_at_valence_band_top_eV": {"+3": 3.13, "+1": 4.0, "0": 3.04, "-1": 3.33}, "formation_energy_with_fermi_level_in_mid_gap_eV": 2.3, "growth_for_these_energies": {"favours_the_defect": "most", "chemical_potentials_from_elements_at_0_K_eV": {"N": -1.03, "Se": -0.48}, "in_equilibrium_with": ["the phases into which the crystal would decompose, in its place", "elemental Ge", "N₂ gas at 1000 K and 1 bar", "solid GeSe₂ from the Materials Project"]}, "unpaired_electrons": {"0": 1, "-1": 0}}, "ground_state": {"method": "r²SCAN", "program": "our DFT code", "energy_above_hull_meV_per_atom": 9, "magnetic_order": "none"}, "notes_on_the_results": {"notes": ["Charges from +3 to −1 were calculated, in a supercell of 48 atoms whose images lie 10.3 Å apart. There, at one mean-value k-point, away from Γ, VASP relaxed 19 defect structures with PBEsol, and then, with r²SCAN, the best at each charge that the defect held. A relaxation stops, often at its first step in the second functional, once it is predicted to gain under 4 meV more in the first or 8 meV in the second, and that gain is counted. One that runs out of steps may have up to 50 meV left. The size correction (after Kumagai and Oba) uses a static permittivity of 16.2 to 16.9 by axis. Of three sites it is on the one that is lowest at a charge of −1, by 0.07 and 0.20 eV in PBEsol. Its other charges were started only there, and on another site its levels may differ.", "Aligned by the mean electrostatic potential, HSE06's valence-band top lies 0.40 eV below r²SCAN's, and its conduction-band bottom 0.17 eV above r²SCAN's, whose gap is 1.49 eV with the supercell's settings. Unless it is said below, a deep level stays put while those edges move, so its depth changes by that edge's shift.", "At the level (0/−1) the hole is localised on a single Cu (one with 3 Se neighbours). Its energy is taken from the orbital that it empties, in the distorted cell with that orbital filled, since r²SCAN would spread it out, and moves with the valence-band top from r²SCAN to HSE06. In our tests holes that spread this far over their neighbours came out 0.2 to 0.3 eV too deep in a cell of the usual size. So this acceptor may really be shallow. It isn't known whether the defect can turn positive, since no starting structure put a second hole into the first one's distortion.", "At a charge of −1, it has 1 Ge at 1.86 Å and 3 Y at 2.21 to 2.82 Å, where Se had 1 Ge at 2.37 Å and 3 Y at 2.94 to 3.22 Å, and lies 0.4 Å off the site, and one Y atom has moved 1.3 Å towards the defect's site. At a charge of 0 the defect has the localised hole. 38% of its orbital is on one Cu, with 31% in all on three Se nearby. The Cu's 3 bonds to Se, of 2.34 to 2.37 Å, shorten by between 0.01 and 0.04 Å.", "At a charge of +3 it or the atoms near it can rearrange, but the best such structure that was found misses being stable by 0.09 eV where it comes nearest: it has 2 Se at 1.98 to 2.01 Å and 2 Y at 2.43 Å, where Se had 1 Ge at 2.37 Å and 3 Y at 2.94 to 3.22 Å (of which 1 Y is now 4.84 Å away and 1 Ge is now 4.29 Å away), and lies 1.9 Å off the site, and one Ge atom has moved 1.1 Å away from the defect's site.", "These energies put the crystal 9 meV per atom above its competing phases of other formulas, which is within the functional's error, so it is taken as level with them, which narrows the chemical potentials' range or fixes them.", "The following capture's numbers are only for information, and aren't settled, since the carrier is loosely trapped, and in GaN such a one's emission came out 0.8 eV too low. At a charge of 0 the defect can capture an electron from the conduction-band bottom, which frees 1.76 eV. The atoms then move, by 3.0 amu^½ Å in mass-weighted distance, and give 0.26 eV to phonons, so the emission peaks at 1.50 eV. Of that relaxation, 0.11 eV is the correction for the cell's size, mostly for the ions' polarisation beyond it. The motion and its forces are only those within the cell. By the forces that set off that motion, the phonons' mean energy is 20 meV, and so the Huang–Rhys factor is 13. That makes the band 0.17 eV wide at half its height in the cold, and 0.28 eV at 300 K. The two states' parabolas cross 2.2 eV up, which is the classical barrier to capture without light. Any error in HSE06's gap passes into these energies."]}, "run_times": {"this_property": ["Our DFT code, r²SCAN single point (24 atoms, 36 k-points): 33 s on 4 vCPUs (AMD EPYC).", "Our DFT code, HSE06 single point with band energies (24 atoms, 45 k-points, bands at 2 k-points): 3.8 min on 32 vCPUs (AMD EPYC).", "Our DFT code, r²SCAN single point with band energies (24 atoms, 45 k-points, bands at 4 k-points): 33 s on 4 vCPUs (AMD EPYC).", "Our DFT code, r²SCAN DFPT Γ-point phonons, permittivity and Born charges with their ground state (24 atoms, 45 k-points, further k-points of its own for the field's response): 3.3 min on 16 vCPUs (AMD EPYC).", "pydefect, finite-size charge corrections, 30 runs: 2 to 3 s each on 4 vCPUs (Intel Xeon), summing to 63 s.", "Its runs, timed or not, include those on the perfect crystal, and any on an element, but not those behind its hull of competing phases."]}}